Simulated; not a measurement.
{"formula": "Ca[B(OH)4]2", "space_group": "P-1", "property": "electric field gradients and quadrupole couplings", "method": {"name": "r²SCAN+rVV10", "program": "dft", "known_error": "In our tests on 74 crystals, 83 quadrupole couplings of various elements lay typically 10% from the measured ones, and within 25% four times in five, though small ones can be far off."}, "notes": ["The gradients are for atoms at rest. Vzz is the tensor's principal value of largest size. A coupling is the size of eQVzz/h, for the isotope's tabulated quadrupole moment Q (Stone, IAEA, INDC(NDS)-0833, 2021). A site's number counts its element's sites in the structure's order.", "Our tests had no ²H. Where water or a CH₃, NH₃ or NH₄ group turns, a measured coupling is an average, and can be far smaller.", "The remaining notes are on the crystal's structure and ground state.", "The gap in r²SCAN+rVV10 is typically 20 to 30% too narrow, by our tests."], "caution": "Some of these results are doubtful; see the notes after them.", "values": {"sites": {"Ca": {"Vzz_1e21_V_per_m2": -1.13, "asymmetry": 0.51, "isotope": "43Ca", "quadrupole_coupling_size_MHz": 1.12, "highest_NQR_line_MHz": 0.233}, "H1": {"Vzz_1e21_V_per_m2": 4.26, "asymmetry": 0.08, "isotope": "2H", "quadrupole_coupling_size_MHz": 0.294, "highest_NQR_line_MHz": 0.226}, "H2": {"Vzz_1e21_V_per_m2": 3.17, "asymmetry": 0.08, "isotope": "2H", "quadrupole_coupling_size_MHz": 0.219, "highest_NQR_line_MHz": 0.169}, "H3": {"Vzz_1e21_V_per_m2": 3.46, "asymmetry": 0.07, "isotope": "2H", "quadrupole_coupling_size_MHz": 0.239, "highest_NQR_line_MHz": 0.184}, "H4": {"Vzz_1e21_V_per_m2": 3.22, "asymmetry": 0.11, "isotope": "2H", "quadrupole_coupling_size_MHz": 0.223, "highest_NQR_line_MHz": 0.173}, "H5": {"Vzz_1e21_V_per_m2": 3.86, "asymmetry": 0.12, "isotope": "2H", "quadrupole_coupling_size_MHz": 0.267, "highest_NQR_line_MHz": 0.208}, "H6": {"Vzz_1e21_V_per_m2": 3.24, "asymmetry": 0.07, "isotope": "2H", "quadrupole_coupling_size_MHz": 0.224, "highest_NQR_line_MHz": 0.171}, "H7": {"Vzz_1e21_V_per_m2": 3.04, "asymmetry": 0.1, "isotope": "2H", "quadrupole_coupling_size_MHz": 0.21, "highest_NQR_line_MHz": 0.163}, "H8": {"Vzz_1e21_V_per_m2": 3.24, "asymmetry": 0.09, "isotope": "2H", "quadrupole_coupling_size_MHz": 0.224, "highest_NQR_line_MHz": 0.173}, "B1": {"Vzz_1e21_V_per_m2": 0.175, "asymmetry": 0.91, "Vzz_axis": "at 43° to its shortest bond (to O)", "isotope": "11B", "quadrupole_coupling_size_MHz": 0.171, "highest_NQR_line_MHz": 0.097}, "B2": {"Vzz_1e21_V_per_m2": -0.34, "asymmetry": 0.29, "Vzz_axis": "at 12° to its shortest bond (to O)", "isotope": "11B", "quadrupole_coupling_size_MHz": 0.331, "highest_NQR_line_MHz": 0.168}, "O1": {"Vzz_1e21_V_per_m2": 13.0, "asymmetry": 0.62, "isotope": "17O", "quadrupole_coupling_size_MHz": 8.05, "highest_NQR_line_MHz": 2.27}, "O2": {"Vzz_1e21_V_per_m2": 10.5, "asymmetry": 0.69, "isotope": "17O", "quadrupole_coupling_size_MHz": 6.48, "highest_NQR_line_MHz": 1.81}, "O3": {"Vzz_1e21_V_per_m2": 10.9, "asymmetry": 0.7, "isotope": "17O", "quadrupole_coupling_size_MHz": 6.74, "highest_NQR_line_MHz": 1.88}, "O4": {"Vzz_1e21_V_per_m2": 10.7, "asymmetry": 0.75, "isotope": "17O", "quadrupole_coupling_size_MHz": 6.6, "highest_NQR_line_MHz": 1.82}, "O5": {"Vzz_1e21_V_per_m2": -12.9, "asymmetry": 0.97, "isotope": "17O", "quadrupole_coupling_size_MHz": 8.01, "highest_NQR_line_MHz": 2.13}, "O6": {"Vzz_1e21_V_per_m2": 10.5, "asymmetry": 0.81, "isotope": "17O", "quadrupole_coupling_size_MHz": 6.48, "highest_NQR_line_MHz": 1.77}, "O7": {"Vzz_1e21_V_per_m2": 10.1, "asymmetry": 0.96, "isotope": "17O", "quadrupole_coupling_size_MHz": 6.22, "highest_NQR_line_MHz": 1.66}, "O8": {"Vzz_1e21_V_per_m2": 10.3, "asymmetry": 0.86, "isotope": "17O", "quadrupole_coupling_size_MHz": 6.35, "highest_NQR_line_MHz": 1.72}}}, "structure": {"cell": {"a": 5.599, "b": 7.79, "c": 7.701, "alpha": 64.79, "beta": 71.62, "gamma": 71.89}, "sites": [["Ca", "2i", 0.1733, 0.2408, 0.3069], ["H", "2i", -0.0681, 0.869, 1.0111], ["H", "2i", 0.1359, 0.7931, 0.2905], ["H", "2i", 0.1235, 0.3789, 0.7049], ["H", "2i", 0.3446, 0.4522, 0.4564], ["H", "2i", 0.195, 0.5909, 0.9647], ["H", "2i", 0.3647, 0.801, 0.578], ["H", "2i", 0.4449, 0.0635, 0.7891], ["H", "2i", 0.4347, 0.821, 0.0519], ["B", "2i", 0.1723, 0.9752, 0.7368], ["B", "2i", 0.3933, 0.4425, 0.7871], ["O", "2i", 0.0071, 0.1477, 0.1138], ["O", "2i", 0.0537, 0.1833, 0.6773], ["O", "2i", 0.1897, 0.4934, 0.6744], ["O", "2i", 0.2297, 0.9193, 0.5655], ["O", "2i", 0.2835, 0.4588, 0.9772], ["O", "2i", 0.4036, 0.9412, 0.8084], ["O", "2i", 0.4304, 0.42, 0.3378], ["O", "2i", 0.467, 0.7582, 0.1858]], "relaxed_in": "r²SCAN+rVV10", "starting_structure": "a calculated one from the Materials Project"}, "ground_state": {"method": "r²SCAN+rVV10", "program": "dft", "energy_above_hull_meV_per_atom": 4, "magnetic_order": "none"}, "notes_on_the_results": {"notes": ["By Löwdin's projections, B1's p orbital along the axis of Vzz holds 0.58 electrons, and the two across it 0.59 each on average; B2's p orbital along the axis of Vzz holds 0.58 electrons, and the two across it 0.58 each on average. These counts move charge from anions to cations, so they compare only between sites with like neighbours, and to about 0.03 electron. In our tests an imbalance of under 0.2 electron followed the gradient poorly.", "Where the asymmetry is near 1, Vzz's sign and axis say little."]}, "run_times": {"this_property": ["r²SCAN+rVV10 single point with electric field gradients (38 atoms, 160 k-points): 16 s on 16 vCPUs (AMD EPYC).", "r²SCAN+rVV10 single point (38 atoms, 160 k-points): 26 s on 16 vCPUs (AMD EPYC).", "Together these used 11 vCPU-minutes."]}}